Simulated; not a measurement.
{"formula": "Nb3Sn", "space_group": "Pm-3n", "property": "phonon-limited electrical resistivity", "method": {"name": "An attempt at harmonic phonons and their coupling to each spin's electrons by linear response in PBEsol, without spin–orbit coupling", "program": "dft", "known_error": "It leaves out magnons and disorder of the spins, and in our tests it gave 0.24 to 0.79 times the measured resistivities of seven magnets that are ordered at 300 K, and Fe's current a polarisation of 21%, against 77% measured in a film (arXiv:2412.20531)."}, "notes": ["It's in PBEsol since the DFT code's linear response in r²SCAN doesn't take magnets."], "caution": "The crystal's structure or ground state is in some doubt; see the notes after the results.", "values": {"resistivity_300K_microohm_cm": null}, "structure": {"cell": {"a": 5.304}, "sites": [["Nb", "6c", 0.25, 0, 0.5], ["Sn", "2a", 0, 0, 0]], "relaxed_in": "r²SCAN", "starting_structure": "a measured one from the Crystallography Open Database"}, "ground_state": {"method": "r²SCAN", "program": "dft", "energy_above_hull_meV_per_atom": 0, "magnetic_order": "ferromagnetic", "kind_of_order_is_decided_in_this_method": false}, "notes_on_the_results": {"notes": ["No value is given. PBEsol loses its moments, so the response would be of another state than the ground state's. Either state may be the real one.", "The remaining notes are on the crystal's structure and ground state.", "The magnetic order is undecided, since the lowest states are too close to rank with confidence. DFT often gives a metal weak moments that the real one lacks, so this one's may not be real."]}, "run_times": {"this_property": ["PBEsol single point, 3 runs (8 atoms): from 4 s (54 k-points, spin-polarised) to 17 s (686 k-points, spin-polarised) on 4 vCPUs (AMD EPYC), summing to 30 s.", "PBEsol relaxation (8 atoms, 256 k-points, 5 steps): 10 s on 4 vCPUs (AMD EPYC).", "Together these used 2.7 vCPU-minutes."]}}